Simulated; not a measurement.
{"formula": "Zr4MnNiP2", "space_group": "Pm", "property": "plasma frequency and Fermi velocity", "method": {"name": "r²SCAN", "program": "The DFT code and BoltzTraP2 26.3.1", "known_error": "In our tests on 28 metals, its plasma frequencies missed the measured ones by 13% in the median and were mostly too high, most of all in the magnets Fe and FeSn, at 1.7 and 2.6 times the measured."}, "notes": ["BoltzTraP2 interpolated the bands from 560 irreducible k-points. The sums over the Fermi surface are at 300 K, without spin–orbit coupling. The plasma frequency is Drude's, unscreened. All electrons are taken to have one mean free path λ, which isn't calculated. Correlations that make electrons heavier are left out.", "These are the figures of the magnetic order that is given, and can change much with that order.", "The remaining notes are on the crystal's structure and ground state.", "r²SCAN can give a metal moments that are too large, or that the real one lacks, and can choose the wrong order."], "structure": {"cell": {"a": 5.306, "b": 3.66, "c": 7.542, "beta": 110.23}, "sites": [["Zr", "1a", 0, 0, 0], ["Zr", "1a", 0.4973, 0, 0.4887], ["Zr", "1b", 0.065, 0.5, 0.6366], ["Zr", "1b", 0.569, 0.5, 0.1438], ["Mn", "1a", 0.4213, 0, 0.8571], ["Ni", "1b", 0.136, 0.5, 0.28], ["P", "1a", 0.9302, 0, 0.354], ["P", "1b", 0.6453, 0.5, 0.7754]], "relaxed_in": "r²SCAN", "starting_structure": "a calculated one from the Open Quantum Materials Database"}, "values": {"plasma_frequency_eV": 2.28, "rms_fermi_velocity_1e5_m_per_s": 2.71, "resistivity_times_mean_free_path_1e-16_ohm_m2": 27.8, "lowest_plasma_frequency_eV": 1.32, "highest_plasma_frequency_eV": 3.02, "resistivity_times_mean_free_path_along_best_axis_1e-16_ohm_m2": 16.9, "resistivity_times_mean_free_path_along_worst_axis_1e-16_ohm_m2": 69.9}, "ground_state": {"method": "r²SCAN", "program": "dft", "energy_above_hull_meV_per_atom": 60, "magnetic_order": "antiferromagnetic"}, "notes_on_the_results": {"notes": ["The plasma frequency is 3.02 eV along b, 2.17 at 9° from a and 1.32 at 9° from the normal to the ab plane, with a root mean square of 2.28. On their own k-mesh, these sums have 0.47 states per eV and atom at the Fermi level.", "The resistivity times λ is 16.9 × 10⁻¹⁶ Ω m² along b, 29.0 at 8° from a and 69.9 at 8° from the normal to the ab plane, with a harmonic mean of 27.8."]}, "run_times": {"this_property": ["r²SCAN single point with band energies, 6 runs (16 atoms, 336 k-points, spin-polarised): from 1.9 min (bands at 280 k-points) to 3.4 min (bands at 320 k-points) on 16 vCPUs (Intel Xeon), summing to 15 min.", "BoltzTraP2, band interpolation and Boltzmann transport, 3 runs (16 atoms, 18 bands): from 4 s (83 irreducible k-points) to 5 s (560 irreducible k-points) on 4 vCPUs (Intel Xeon), summing to 13 s.", "Together these used 4.0 vCPU-hours."]}}